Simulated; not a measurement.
{"formula": "ZrCu2P2", "space_group": "P-3m1", "property": "Bader charges", "method": {"name": "r²SCAN, with Bader's analysis of the density", "program": "our DFT code", "known_error": "In our tests on over 100 crystals, our DFT code's and VASP's mean charges of an element differed by 0.01 e in the median, and by about 0.3 e at most, in perchlorates, where our DFT code's match a calculation with all the electrons."}, "notes": ["A Bader charge is not an oxidation state: in a salt it's usually smaller, and in an alloy it also counts how the atoms share the space.", "Our own script averages the atoms' charges, and gives any maximum of the density on a bond between two like atoms of a non-metal or metalloid to those atoms.", "Electrons between the atoms, as in an electride, count as an atom's unless the density has a maximum there."], "structure": {"cell": {"a": 3.799, "c": 6.161}, "sites": [["Zr", "1a", 0, 0, 0], ["Cu", "2d", "1/3", "2/3", 0.3614], ["P", "2d", "1/3", "2/3", 0.748]], "relaxed_in": "r²SCAN", "starting_structure": "a calculated one from the Materials Project"}, "values": {"mean_charges_e": {"Zr": 1.81, "Cu": 0.28, "P": -1.18}, "mean_basin_volumes_Å3": {"Zr": 13.3, "Cu": 12.2, "P": 19.6}}, "ground_state": {"method": "r²SCAN", "program": "our DFT code", "energy_above_hull_meV_per_atom": 0, "magnetic_order": "none"}, "run_times": {"this_property": ["Our DFT code, r²SCAN single point with Bader charges (5 atoms, 1,352 k-points): 7 s on 4 vCPUs (AMD EPYC)."]}}